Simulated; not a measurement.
{"formula": "Bi7Ta3O18", "space_group": "P1", "property": "point defect", "of": {"defect": "interstitial O"}, "method": {"name": "r²SCAN supercell at one k-point, searched from several starting structures in PBEsol, corrected for its size, and set against HSE06's band edges", "program": "VASP 6.6.1, with our DFT code for the band edges and the permittivity, and pydefect 0.10.1 for the correction", "known_error": "This sort of defect wasn't checked systematically, but donors' levels deeper than 0.1 eV were 0.4 eV from measured ones on average, and anion vacancies' 0.6 eV, and localised holes were up to 0.8 eV too deep; formation energies were 0.5 eV off for Schottky and Frenkel pairs, nearly all in halides, and a like calculation of neutral oxygen vacancies was 0.8 eV off."}, "notes": ["The remaining notes are on the crystal's structure and ground state.", "With spin–orbit coupling a gap in r²SCAN is usually too narrow, so it needn't be nearer the real one than the gap without."], "caution": "Some of these results are doubtful; see the notes after them.", "structure": {"cell": {"a": 6.655, "b": 7.613, "c": 16.687, "alpha": 103.15, "beta": 94.23, "gamma": 90.06}, "sites": [["Bi", "1a", 0, 0, 0], ["Bi", "1a", 0.0025, 0.4811, 0.9764], ["Bi", "1a", 0.132, 0.0336, 0.5845], ["Bi", "1a", 0.1297, 0.5413, 0.6197], ["Bi", "1a", 0.2998, 0.9045, 0.7992], ["Bi", "1a", 0.3573, 0.3889, 0.7959], ["Bi", "1a", 0.4681, 0.7556, 0.016], ["Bi", "1a", 0.4751, 0.2534, 0.0173], ["Bi", "1a", 0.6162, 0.8046, 0.616], ["Bi", "1a", 0.6292, 0.2927, 0.5884], ["Bi", "1a", 0.669, 0.0984, 0.2009], ["Bi", "1a", 0.7206, 0.5939, 0.1897], ["Bi", "1a", 0.9013, 0.7033, 0.4116], ["Bi", "1a", 0.9587, 0.2159, 0.4048], ["Ta", "1a", 0.1915, 0.8427, 0.188], ["Ta", "1a", 0.1952, 0.341, 0.1902], ["Ta", "1a", 0.418, 0.4611, 0.4167], ["Ta", "1a", 0.4237, 0.9566, 0.4119], ["Ta", "1a", 0.828, 0.6462, 0.7936], ["Ta", "1a", 0.8334, 0.1417, 0.7908], ["O", "1a", 0.1228, 0.579, 0.7598], ["O", "1a", 0.1276, 0.1781, 0.7781], ["O", "1a", 0.1179, 0.505, 0.434], ["O", "1a", 0.1239, 0.9272, 0.4443], ["O", "1a", 0.1348, 0.5978, 0.2007], ["O", "1a", 0.1625, 0.3143, 0.0606], ["O", "1a", 0.1655, 0.739, 0.0616], ["O", "1a", 0.2421, 0.0777, 0.1605], ["O", "1a", 0.2882, 0.8222, 0.6656], ["O", "1a", 0.303, 0.9275, 0.2993], ["O", "1a", 0.3086, 0.9812, 0.9652], ["O", "1a", 0.3179, 0.3677, 0.2978], ["O", "1a", 0.316, 0.4717, 0.9347], ["O", "1a", 0.333, 0.3243, 0.6473], ["O", "1a", 0.3575, 0.2192, 0.4375], ["O", "1a", 0.4568, 0.9779, 0.5372], ["O", "1a", 0.4601, 0.563, 0.5369], ["O", "1a", 0.4711, 0.6983, 0.3952], ["O", "1a", 0.4912, 0.3664, 0.156], ["O", "1a", 0.4913, 0.7872, 0.1577], ["O", "1a", 0.5472, 0.1005, 0.8026], ["O", "1a", 0.553, 0.7032, 0.8035], ["O", "1a", 0.6449, 0.0378, 0.0725], ["O", "1a", 0.6947, 0.0068, 0.4012], ["O", "1a", 0.6992, 0.4034, 0.4058], ["O", "1a", 0.7378, 0.5294, 0.0644], ["O", "1a", 0.7766, 0.5397, 0.6687], ["O", "1a", 0.7744, 0.1382, 0.6723], ["O", "1a", 0.798, 0.41, 0.8208], ["O", "1a", 0.8812, 0.7813, 0.5385], ["O", "1a", 0.8872, 0.8817, 0.764], ["O", "1a", 0.9038, 0.1604, 0.912], ["O", "1a", 0.9113, 0.8939, 0.197], ["O", "1a", 0.9153, 0.2987, 0.2016], ["O", "1a", 0.9311, 0.7474, 0.9066], ["O", "1a", 0.9693, 0.2572, 0.533]], "relaxed_in": "r²SCAN", "starting_structure": "a measured one from the Crystallography Open Database"}, "values": {"host_band_gap_eV": 3.66, "stable_charges": [0, -1, -2], "further_charges_may_be_stable": true, "transition_levels": [{"charges": "0/-1", "above_valence_band_eV": null, "below_conduction_band_eV": null}, {"charges": "-1/-2", "above_valence_band_eV": 0.88, "below_conduction_band_eV": 2.78, "kind": "hole localised at the defect"}], "formation_energy_with_fermi_level_at_valence_band_top_eV": {"0": 2.3, "-1": 3.18, "-2": 4.06}, "formation_energy_with_fermi_level_in_mid_gap_eV": 0.4, "growth_for_these_energies": {"favours_the_defect": "most", "chemical_potentials_from_elements_at_0_K_eV": {"O": -1.1}, "in_equilibrium_with": ["O₂ gas at 1000 K and 1 bar"]}, "opposite_growth": {"chemical_potentials_from_elements_at_0_K_eV": {"O": -2.16}, "in_equilibrium_with": ["elemental Bi", "solid Bi₄Ta₂O₁₁ from the Materials Project"], "adds_to_formation_energy_eV": 1.06}, "unpaired_electrons": {"0": 0, "-1": 1, "-2": 0}, "capture_of_a_carrier": {"charge_before": -1, "captures": "electron", "zero_phonon_line_eV": 2.78, "relaxation_energy_eV": 1.24, "mean_phonon_energy_meV": 54, "huang_rhys_factor": 23.0, "classical_barrier_to_nonradiative_capture_eV": 0.48, "emission_peak_if_radiative_eV": 1.54, "emission_width_at_300_K_eV": 0.69}}, "ground_state": {"method": "r²SCAN", "program": "our DFT code", "energy_above_hull_meV_per_atom": 3, "magnetic_order": "none"}, "notes_on_the_results": {"notes": ["Charges from 0 to −2 were calculated, in a supercell of 112 atoms whose images lie 10.1 Å apart. There, at one mean-value k-point, away from Γ, VASP relaxed a range of defect structures with PBEsol, and then, with r²SCAN, the best at each charge that the defect held. A relaxation stops, often at its first step in the second functional, once it is predicted to gain under 4 meV more in the first or 8 meV in the second, and that gain is counted. One that runs out of steps may have up to 50 meV left. The size correction (after Kumagai and Oba) uses a static permittivity of 36 to 100 by axis.", "Aligned by the mean electrostatic potential, HSE06's valence-band top lies 0.47 eV below r²SCAN's, and its conduction-band bottom 0.21 eV above r²SCAN's, whose gap is 2.98 eV with the supercell's settings. These values leave out spin–orbit coupling, which narrows the ground state's gap by 0.33 eV. Unless it is said below, a deep level stays put while those edges move, so its depth changes by that edge's shift.", "The level (0/−1) isn't settled, since if the localised hole comes out too deep, it comes out too near the valence band. The crossing (0/−2) doesn't depend on that, and lies 0.88 eV above the valence-band top. At the level (−1/−2) the hole is localised on a pair of O that were 2.40 Å apart. Its energy is taken from the orbital that it empties, in the distorted cell with that orbital filled, since r²SCAN would spread it out, and moves with the valence-band top from r²SCAN to HSE06.", "At a charge of −2, it has 1 Ta at 2.10 Å, 2 Bi at 2.23 to 2.38 Å and 1 O at 2.40 Å, and one O atom has moved 1.0 Å away from it. At a charge of 0, it has 1 O at 1.49 Å. At a charge of −1 the defect has the localised hole. It is shared by two O, which close from 2.40 to 2.16 Å and hold 48% and 33% of its orbital.", "These energies put the crystal 3 meV per atom above its competing phases of other formulas, which is within the functional's error, so it is taken as level with them, which narrows the chemical potentials' range or fixes them. From its element at 0 K, whatever else that would form, it costs 1.10 eV less.", "At a charge of −1 the defect can capture an electron from the conduction-band bottom, which frees 2.78 eV. The atoms then move, and give 1.24 eV to phonons, so the emission peaks at 1.54 eV. Of that relaxation, 0.25 eV is the correction for the cell's size, mostly for the ions' polarisation beyond it. The motion and its forces are only those within the cell. By the forces that set off that motion, the phonons' mean energy is 54 meV, and so the Huang–Rhys factor is 23. That makes the band 0.61 eV wide at half its height in the cold, and 0.69 eV at 300 K. The two states' parabolas cross 0.48 eV up, which is the classical barrier to capture without light. Any error in HSE06's gap passes into these energies. Stiff modes rule the phonons' mean energy, so the Huang–Rhys factor is a lower bound. The electron is taken from its band's edge, though by this method it first traps itself in this crystal, by 0.36 eV, which would lower the zero-phonon line by as much. In our tests in GaN, this method's emission peaks were 0.15 to 0.9 eV too low.", "No run was made at a positive charge, since the search stops where PBEsol shows no level of the defect's own for more holes, so such a state isn't ruled out. Its structures include those of a second search, for the crystal's doping limits, which chooses its own starting structures and charges. The best structure at a charge of −2 came from the search for a trapped hole, one of whose distortions stays when the hole is taken out. That search was then made again. Each of those new best structures, as PBEsol had it, was also relaxed at the charges beside its own, which gave a new or lower structure at a charge of −1. Such a structure was kept in place of the first search's only if r²SCAN put it over 0.05 eV lower, both with and without the size correction and the band edges' moves.", "By this method a hole also traps itself in the perfect crystal, by 0.54 eV, so no more than the rest of its depth binds it to the defect.", "These numbers aren't settled, and are only for information. Counted from the valence-band top, the runs put the level (0/−1) at 0.88 eV.", "O₂ is taken as no richer than at 1000 K and 1 bar, and all else is at 0 K. With the Fermi level less than 1.63 eV below the conduction-band bottom its energy is below zero, so it would form until it had pushed the Fermi level back.", "The charge −1 is stable by only 0.01 eV, which is within this method's error, so it may not be stable at all. Only its likeliest places were calculated, so a lower one may have been missed. Only the nearest neighbours are listed, so longer bonds may be left out. In such a compound of Bi and Ta, HSE06's gap may be too wide as well as too narrow, and the levels' depths err with it. The edges' error also passes into the formation energies of charged states, and of those with a shallow or localised carrier.", "The remaining notes are on the crystal's structure and ground state.", "The ground state's band edges weren't searched for again with spin–orbit coupling, so its gap with that may be too wide.", "Without spin–orbit coupling, a wide gap in r²SCAN of an oxide of Bi is typically within about 10% of the measured edge of absorption."]}, "run_times": {"this_property": ["Our DFT code, r²SCAN single point (56 atoms, 12 k-points): 28 s on 16 vCPUs (AMD EPYC).", "Our DFT code, HSE06 single point with band energies (56 atoms, 9 k-points, bands at 3 k-points): 6.4 min on 32 vCPUs (AMD EPYC).", "Our DFT code, r²SCAN single point with band energies (56 atoms, 32 k-points, bands at 4 k-points): 45 s on 16 vCPUs (AMD EPYC).", "Our DFT code, r²SCAN DFPT Γ-point phonons, permittivity and Born charges with their ground state (56 atoms, 12 k-points, further k-points of its own for the field's response): 12 min on 16 vCPUs (AMD EPYC).", "pydefect, finite-size charge corrections, 23 runs: 2 to 10 s each on 4 vCPUs, summing to 1.7 min.", "Its runs, timed or not, include those on the perfect crystal, and any on an element, but not those behind its hull of competing phases."]}}